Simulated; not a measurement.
{"formula": "VCrP", "space_group": "Ima2", "property": "plasma frequency and Fermi velocity", "method": {"name": "r²SCAN", "program": "The DFT code and BoltzTraP2 26.3.1", "known_error": "In our tests on 28 metals, its plasma frequencies missed the measured ones by 13% in the median and were mostly too high, most of all in the magnets Fe and FeSn, at 1.7 and 2.6 times the measured."}, "notes": ["BoltzTraP2 interpolated the bands from 463 irreducible k-points. The sums over the Fermi surface are at 300 K, without spin–orbit coupling. The plasma frequency is Drude's, unscreened. All electrons are taken to have one mean free path λ, which isn't calculated. Correlations that make electrons heavier are left out.", "These are the figures of the magnetic order that is given, and can change much with that order.", "The remaining notes are on the crystal's structure and ground state.", "r²SCAN puts the magnetic metals Cr, Fe and Co too low in energy beside many of their compounds, so one that has been made can seem unstable, most of all where that element is among its competing phases."], "caution": "The crystal's structure or ground state is in some doubt; see the notes after the results.", "structure": {"cell": {"a": 6.469, "b": 10.69, "c": 6.191}, "sites": [["V", "4b", 0.25, 0, 0], ["V", "4b", 0.25, 0.213, 0.3926], ["V", "4b", 0.25, 0.6988, 0.8948], ["Cr", "4a", 0, 0, 0.3406], ["Cr", "8c", 0.0304, 0.6265, 0.2235], ["P", "4b", 0.25, 0.0203, 0.5976], ["P", "8c", 0.0012, 0.6664, 0.5971]], "relaxed_in": "r²SCAN", "starting_structure": "a calculated one from the Alexandria database"}, "values": {"plasma_frequency_eV": 1.68, "rms_fermi_velocity_1e5_m_per_s": 1.59, "resistivity_times_mean_free_path_1e-16_ohm_m2": 30.5, "lowest_plasma_frequency_eV": 1.44, "highest_plasma_frequency_eV": 1.89, "resistivity_times_mean_free_path_along_best_axis_1e-16_ohm_m2": 23.9, "resistivity_times_mean_free_path_along_worst_axis_1e-16_ohm_m2": 39.2, "spin_polarisation_of_current_percent": -13}, "ground_state": {"method": "r²SCAN", "program": "dft", "energy_above_hull_meV_per_atom": 15, "magnetic_order": "ferrimagnetic", "kind_of_order_is_decided_in_this_method": false}, "notes_on_the_results": {"notes": ["The plasma frequency is 1.89 eV along a, 1.68 along b and 1.44 along c, with a root mean square of 1.68.", "The resistivity times λ is 23.9 × 10⁻¹⁶ Ω m² along a, 32.2 along b and 39.2 along c, with a harmonic mean of 30.5.", "The mean plasma frequency is 1.11 eV for the majority spin and 1.26 eV for the minority spin, which add in squares. In these sums the two spins have 0.18 and 0.33 states per eV and atom, with root-mean-square velocities of 1.76 and 1.48 × 10⁵ m/s. With one relaxation time, the current's spin polarisation is 13%, in favour of the minority spin.", "The remaining notes are on the crystal's structure and ground state.", "DFT often gives a metal weak moments that the real one lacks, so this one's may not be real."]}, "run_times": {"this_property": ["r²SCAN single point with band energies, 5 runs (18 atoms, 432 k-points, spin-polarised): from 47 s (bands at 166 k-points) to 2.4 min (bands at 463 k-points) on 16 vCPUs (AMD EPYC), summing to 8.3 min.", "BoltzTraP2, band interpolation and Boltzmann transport, 3 runs (18 atoms, 17 bands): from 5 s (72 irreducible k-points) to 6 s (463 irreducible k-points) on 4 vCPUs (AMD EPYC), summing to 16 s.", "Together these used 2.2 vCPU-hours."]}}